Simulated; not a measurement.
{"formula": "Sr2GdOsO6", "space_group": "P2_1/c", "property": "altermagnetism and spin splitting", "method": {"name": "r²SCAN", "program": "dft", "known_error": "Its classing of a given order agreed with a second analysis for all 137 antiferromagnets in our tests, so it is as sure as the calculated order and structure."}, "notes": ["These values belong to the calculated collinear order, which may well not be the real one, and another order would have others.", "The values leave out spin–orbit coupling.", "The remaining notes are on the crystal's structure and ground state.", "The magnetic orders were compared without spin–orbit coupling, which is strong on Os, and can change which is lowest.", "r²SCAN can choose the wrong magnetic order, or give one to a crystal that really has none."], "caution": "The crystal's structure or ground state is in some doubt; see the notes after the results.", "values": {"is_altermagnet": false, "largest_spin_moment_within_a_sphere_μB": 6.82, "best_other_order_less_best_altermagnet_meV_per_magnetic_atom": -0.3}, "structure": {"cell": {"a": 5.806, "b": 5.879, "c": 10.048, "beta": 124.88}, "sites": [["Sr", "4e", 0.26, 0.0386, 0.7506], ["Gd", "2a", 0, 0, 0], ["Os", "2d", 0.5, 0, 0.5], ["O", "4e", 0.1893, 0.0226, 0.2687], ["O", "4e", 0.2709, 0.6952, 0.0408], ["O", "4e", 0.3523, 0.229, 0.0437]], "relaxed_in": "r²SCAN", "starting_structure": "a calculated one from the Open Quantum Materials Database"}, "ground_state": {"method": "r²SCAN", "program": "dft", "energy_above_hull_meV_per_atom": 0, "magnetic_order": "antiferromagnetic"}, "notes_on_the_results": {"notes": ["In the calculated order, Os spins are opposed in all of the Os–Os pairs at 5.81 Å and in half at 5.82 Å. In the calculated order, Gd spins are opposed in all of the Gd–Gd pairs at 5.81 Å and in half at 5.82 Å. The real crystal's pattern can be another.", "It isn't an altermagnet, since a translation takes one spin's atoms to the other's, which makes the two spins' bands the same at every k-point. Of the orders that were searched, the best altermagnet lies within 1 meV per Gd or Os atom of it, which is too close to rank. That compares the best order of each sort on the structure and k-points of the search's rougher runs, and so leaves out what each gains by relaxing. The two oppose about the same shares of the near pairs of spins, so a list of orders by those shares may show them as one.", "The remaining notes are on the crystal's structure and ground state.", "Without a U, the gap in r²SCAN of a compound with moments on an open d shell can be several times too narrow."]}}